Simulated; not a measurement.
{"fragment": "CHCHCHCHC", "formula": "C5H4", "face": "Pt(111)", "about": "Part of a network of reactions for the thermal atomic layer deposition of Pt on itself. The slab was cut from the crystal at rev-vdW-DF2's lattice (a = 3.954 Å), and is 6.8 Å thick, with its lowest 50% of atoms held. In rev-vdW-DF2's tests of this slab with Cl, CO and an adatom, a finer k-mesh than the energies' moved an energy of adsorption by up to 0.02 eV (1.5%), a wider cell (where the site was the same) by 0.03 eV (1.7%), and more held layers by 0.04 eV (2.7%), where the percentages are of those energies' mean size.", "method": "Plane-wave PAW DFT. rev-vdW-DF2 made the structures and vibrations, from starts that learned potentials proposed, and r²SCAN+rVV10, optB88-vdW and RPBE are single points on those structures. optB88-vdW is close kin to rev-vdW-DF2, so their agreement shows little, and RPBE has no dispersion, so it binds large fragments too weakly. A star marks what is adsorbed. Each fragment is alone in its cell on a clean face, where a film that grows is crowded and rough. Energies are electronic, with no zero-point energy unless they say so. The slab is Pt76, with its lowest 38 atoms held, in a cell of 1.29 nm² by 22.5 Å, with a dipole correction. Its k-mesh is 2×2 shifted for structures and 3×3 shifted for energies, which are extrapolated from a Gaussian smearing of 0.2 eV. Each energy had a search for lower electronic states. rev-vdW-DF2's also tested for a magnet, and the other methods have spin only where it found one. Free molecules and solids were relaxed in rev-vdW-DF2 too, in cells and meshes of their own, and each method has one cutoff for them and the slab. Atoms count as bonded within 1.22 times the sum of their covalent radii plus 0.1 Å, and hollows of different stacking aren't told apart. Wavenumbers are with the slab held still, so by the reduced mass the stretch of a bond to one of its atoms is too low, by up to about half where that atom is much the lighter.", "search": "The learned potential PET-MAD relaxed 112 starts, which were made by docking it at random sites. It then tried 96 changes to the lowest. Another learned potential relaxed 144 more starts. DFT relaxed 5 of the proposed structures.", "known_errors": ["Against 9 binding energies of H, O and small molecules on Ru, Rh and Ir, derived from measurements, the mean absolute error was 0.33 eV (29% of the mean size) in rev-vdW-DF2, 0.49 (43%) in r²SCAN+rVV10, 0.33 (29%) in optB88-vdW and 0.29 (25%) in RPBE. In rev-vdW-DF2, all of them were too strong. RPBE's error is mostly that of NH₃ and two alkanes, which it binds too weakly or not at all. In rev-vdW-DF2, 7 differences between them of over 0.2 eV (0.61 on average) were 25% off, and 100% had the right sign. So rev-vdW-DF2 missed our pass mark (0.2 eV and 25%, with differences under 50% off and 85% right in sign). Trends between faces are barely tested. No measured case had a halogen, a precursor or a large ligand, or was on Mo or a compound.", "A random 75 early fragments were searched again, about three times as hard and from another seed. In rev-vdW-DF2 that found a state over 0.1 eV lower (3% of a mean formation energy) in 6 of them, by at most 0.8 eV. The larger ones among them had had about 50 to 65 starts on PET-MAD, where later ones have 112."], "first_starts_that_became_something_else_on_PET-MAD": {"cyclo[CCHCHCHCH]*": 4, "cyclo[CH(C)CHCHCH]*": 1, "cyclo[CCH(CH)CHCH]*": 1}, "formation_energy_eV": {"reaction": "5 CH4(g) → CHCHCHCHC* + 8 H2(g)", "rev-vdW-DF2": 4.64, "r²SCAN+rVV10": 4.87, "optB88-vdW": 4.85, "RPBE": 6.66, "range": "2.02 eV, 38% of their mean size (0.23 eV without RPBE)", "signs": "agree"}, "in_rev-vdW-DF2": {"bonded": "C to 3 Pt; C to 1 Pt (×3); C to 2 Pt", "bonds_to_the_slab_Å": {"C1–Pt(s)": [1.97, 1.99, 2.13], "C2–Pt(s)": [2.16], "C4–Pt(s)": [2.3], "C6–Pt(s)": [2.19], "C8–Pt(s)": [2.05, 2.06]}, "own_bonds_Å": {"C1–C2": 1.43, "C2–H3": 1.09, "C2–C4": 1.47, "C4–H5": 1.09, "C4–C6": 1.43, "C6–H7": 1.1, "C6–C8": 1.46, "C8–H9": 1.1}, "bader_charge_e": -0.16, "bader_charges_e": {"C1": -0.24, "C2": -0.03, "H3": 0.09, "C4": -0.03, "H5": 0.07, "C6": -0.04, "H7": 0.07, "C8": -0.13, "H9": 0.08}, "work_function_eV": {"clean": 5.95, "with_it": 5.06}, "d_band_centre_of_the_bonded_atoms_when_clean_eV": -2.18, "largest_move_of_a_slab_atom_Å": 0.25, "wavenumbers_cm-1": "195 232 312 335 414 436 478 514 581 608 738 794 808 826 897 936 1005 1105 1155 1172 1319 1344 1388 2979 3023 3044 3070", "poses_and_their_eV_above_it_on_the_structures_mesh": [["C to 3 Pt; C to 1 Pt (×3); C to 2 Pt", 0.0], ["C to 3 Pt; C to 1 Pt (×3); C to 2 Pt", 0.26]], "structure_Å": "C1 0.00 0.00 1.12; C2 -0.88 0.70 2.00; H3 -0.50 1.47 2.68; C4 -2.25 0.22 2.23; H5 -2.89 0.90 2.81; C6 -2.70 -1.13 2.11; H7 -3.60 -1.40 2.68; C8 -1.87 -2.24 1.63; H9 -1.49 -2.95 2.37; Pt(s) -0.56 -1.64 0.15; Pt(s) -1.00 1.50 -0.01; Pt(s) 1.72 0.23 0.18; Pt(s) -3.23 -0.21 0.19; Pt(s) -2.84 -3.19 0.10"}, "run_times": ["a search for a fragment's poses with the learned potential PET-MAD (85 atoms): 866 s on 16 vCPUs (Intel Xeon).", "relaxations with a learned potential, and not DFT (85 atoms): 21 s on one shared H100.", "rev-vdW-DF2 relaxation of a slab, 6 runs (76 to 85 atoms): 85 to 197 s each on 16 vCPUs (AMD EPYC, Intel Xeon).", "rev-vdW-DF2 single point on a slab, with a search for lower electronic states, 3 runs (76 to 85 atoms): 46 to 861 s each on 16 vCPUs (AMD EPYC, Intel Xeon).", "r²SCAN+rVV10 single point on a slab, with a search for lower electronic states, 2 runs (76 to 85 atoms): 208 to 836 s each on 16 vCPUs (AMD EPYC, Intel Xeon).", "optB88-vdW single point on a slab, with a search for lower electronic states, 2 runs (76 to 85 atoms): 71 to 93 s each on 16 vCPUs (AMD EPYC).", "RPBE single point on a slab, with a search for lower electronic states, 2 runs (76 to 85 atoms): 55 to 78 s each on 16 vCPUs (AMD EPYC).", "rev-vdW-DF2 force constants of an adsorbate by finite differences in the DFT code, 2 runs (85 atoms): 646 to 865 s each on 16 vCPUs (AMD EPYC, Intel Xeon)."]}